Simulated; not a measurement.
{"series": "CH3N(CH)CH* → CH3NCH* + CH*, on the clean faces of conductors", "what_changes": "the face", "about": "These values are gathered from the members' own records, and the series may have further members that aren't given here. A pair of members is compared in the methods that have both. The methods disagree on it if two put it in opposite orders, each by more than any stated margin, and it's otherwise too close to tell if one is within that margin. Signs are counted likewise. A percentage is null where the mean size is within the margin. Agreement between methods doesn't show that they're right.", "quantities": [{"quantity": "the reaction's energy, in eV", "methods_and_checks": ["Plane-wave PAW DFT. rev-vdW-DF2 made the structures and vibrations, from starts that learned potentials proposed, and r²SCAN+rVV10, optB88-vdW and RPBE are single points on those structures. optB88-vdW is close kin to rev-vdW-DF2, so their agreement shows little, and RPBE has no dispersion, so it binds large fragments too weakly. A star marks what is adsorbed. Each fragment is alone in its cell on a clean face, where a film that grows is crowded and rough. Energies are electronic, with no zero-point energy unless they say so. Against 9 binding energies of H, O and small molecules on Ru, Rh and Ir, derived from measurements, the mean absolute error was 0.33 eV (29% of the mean size) in rev-vdW-DF2, 0.49 (43%) in r²SCAN+rVV10, 0.33 (29%) in optB88-vdW and 0.29 (25%) in RPBE. In rev-vdW-DF2, all of them were too strong. RPBE's error is mostly that of NH₃ and two alkanes, which it binds too weakly or not at all. In rev-vdW-DF2, 7 differences between them of over 0.2 eV (0.61 on average) were 25% off, and 100% had the right sign. So rev-vdW-DF2 missed our pass mark (0.2 eV and 25%, with differences under 50% off and 85% right in sign). Trends between faces are barely tested. No measured case had a halogen, a precursor or a large ligand, or was on Mo or a compound."], "members": [{"member": "Ir(111)", "rev-vdW-DF2": -0.58, "r²SCAN+rVV10": -0.69, "optB88-vdW": -0.56, "RPBE": -0.48}, {"member": "IrAl(110)", "rev-vdW-DF2": 0.4, "r²SCAN+rVV10": 0.41, "optB88-vdW": 0.45, "RPBE": 0.46}, {"member": "Mo(110)", "rev-vdW-DF2": -1.59, "r²SCAN+rVV10": -1.81, "optB88-vdW": -1.6, "RPBE": -1.58}, {"member": "Ni(111)", "rev-vdW-DF2": -0.52, "r²SCAN+rVV10": -0.53, "optB88-vdW": -0.55, "RPBE": -0.49}, {"member": "Pt(111)", "rev-vdW-DF2": -0.45, "r²SCAN+rVV10": -0.59, "optB88-vdW": -0.43, "RPBE": -0.37}, {"member": "RhAl(110)", "rev-vdW-DF2": -0.17, "r²SCAN+rVV10": -0.33, "optB88-vdW": -0.2, "RPBE": 0.03}, {"member": "RuAl(110)", "rev-vdW-DF2": -1.19, "r²SCAN+rVV10": -1.34, "optB88-vdW": -1.14, "RPBE": -0.89}], "agreement": {"margin": 0.05, "all methods but RPBE": {"on_each_member's_sign": {"agree": 7, "disagree": 0}, "on_each_pair's_order": {"agree": 19, "disagree": 1, "too_close_to_tell": 1}}, "all methods": {"on_each_member's_sign": {"agree": 6, "disagree": 0, "too_close_to_tell": 1}, "on_each_pair's_order": {"agree": 19, "disagree": 1, "too_close_to_tell": 1}}, "r²SCAN+rVV10 against rev-vdW-DF2": {"on_each_member's_sign": {"agree": 7, "disagree": 0}, "on_each_pair's_order": {"agree": 20, "disagree": 1}, "mean_difference": -0.111, "mean_absolute_difference_as_percent_of_the_mean_size": 16.3, "mean_absolute_difference_in_changes_between_members_as_percent_of_their_mean_size": 12.7}, "optB88-vdW against rev-vdW-DF2": {"on_each_member's_sign": {"agree": 7, "disagree": 0}, "on_each_pair's_order": {"agree": 20, "disagree": 0, "too_close_to_tell": 1}, "mean_difference": 0.01, "mean_absolute_difference_as_percent_of_the_mean_size": 4.3, "mean_absolute_difference_in_changes_between_members_as_percent_of_their_mean_size": 5.3}, "RPBE against rev-vdW-DF2": {"on_each_member's_sign": {"agree": 6, "disagree": 0, "too_close_to_tell": 1}, "on_each_pair's_order": {"agree": 20, "disagree": 0, "too_close_to_tell": 1}, "mean_difference": 0.111, "mean_absolute_difference_as_percent_of_the_mean_size": 15.9, "mean_absolute_difference_in_changes_between_members_as_percent_of_their_mean_size": 15.4}}}, {"quantity": "the barrier, as the rise from the reactants to the highest of them, the top and the products, in eV", "methods_and_checks": ["Plane-wave PAW DFT. rev-vdW-DF2 made the structures and vibrations, from starts that learned potentials proposed, and r²SCAN+rVV10, optB88-vdW and RPBE are single points on those structures. optB88-vdW is close kin to rev-vdW-DF2, so their agreement shows little, and RPBE has no dispersion, so it binds large fragments too weakly. A star marks what is adsorbed. Each fragment is alone in its cell on a clean face, where a film that grows is crowded and rough. Energies are electronic, with no zero-point energy unless they say so. Against 15 barriers of small molecules on Ru, Rh, Ir and NiAl, derived from measurements (three are those of functionals that match molecular beams, one of them RPBE), the mean absolute error was 0.41 eV (46% of the mean size) in rev-vdW-DF2, 0.50 (55%) in r²SCAN+rVV10, 0.35 (39%) in optB88-vdW and 0.16 (18%) in RPBE. On average rev-vdW-DF2 put the 7 from the gas 0.56 eV (77%) too low, the 5 splittings on the surface 0.29 eV (31%) too low and the 3 recombinations 0.28 eV (22%) too high. In rev-vdW-DF2, 29 differences between them of over 0.2 eV (0.87 on average) were 58% off, and 86% had the right sign. So rev-vdW-DF2 missed our pass mark (0.2 eV and 25%, with differences under 50% off and 85% right in sign). RPBE met it. Trends between faces are barely tested. No measured case had a halogen, a precursor or a large ligand, or was on Mo or a silicide."], "members": [{"member": "Ir(111)", "rev-vdW-DF2": 0.89, "r²SCAN+rVV10": 0.91, "optB88-vdW": 0.96, "RPBE": 1.11}, {"member": "IrAl(110)", "rev-vdW-DF2": 1.49, "r²SCAN+rVV10": 1.55, "optB88-vdW": 1.5, "RPBE": 1.6}, {"member": "Mo(110)", "rev-vdW-DF2": 0.66, "r²SCAN+rVV10": 0.66, "optB88-vdW": 0.65, "RPBE": 0.74}, {"member": "Ni(111)", "rev-vdW-DF2": 0.61, "r²SCAN+rVV10": 0.71, "optB88-vdW": 0.6, "RPBE": 0.68}, {"member": "Pt(111)", "rev-vdW-DF2": 1.12, "r²SCAN+rVV10": 1.16, "optB88-vdW": 1.09, "RPBE": 1.04}, {"member": "RhAl(110)", "rev-vdW-DF2": 1.0, "r²SCAN+rVV10": 0.98, "optB88-vdW": 1.04, "RPBE": 1.03}, {"member": "RuAl(110)", "rev-vdW-DF2": 0.52, "r²SCAN+rVV10": 0.52, "optB88-vdW": 0.53, "RPBE": 0.66}], "agreement": {"margin": 0.05, "all methods but RPBE": {"on_each_member's_sign": {"agree": 7, "disagree": 0}, "on_each_pair's_order": {"agree": 19, "disagree": 0, "too_close_to_tell": 2}}, "all methods": {"on_each_member's_sign": {"agree": 7, "disagree": 0}, "on_each_pair's_order": {"agree": 16, "disagree": 2, "too_close_to_tell": 3}}, "r²SCAN+rVV10 against rev-vdW-DF2": {"on_each_member's_sign": {"agree": 7, "disagree": 0}, "on_each_pair's_order": {"agree": 20, "disagree": 0, "too_close_to_tell": 1}, "mean_difference": 0.0286, "mean_absolute_difference_as_percent_of_the_mean_size": 3.8, "mean_absolute_difference_in_changes_between_members_as_percent_of_their_mean_size": 12.2}, "optB88-vdW against rev-vdW-DF2": {"on_each_member's_sign": {"agree": 7, "disagree": 0}, "on_each_pair's_order": {"agree": 19, "disagree": 0, "too_close_to_tell": 2}, "mean_difference": 0.0114, "mean_absolute_difference_as_percent_of_the_mean_size": 2.9, "mean_absolute_difference_in_changes_between_members_as_percent_of_their_mean_size": 9.8}, "RPBE against rev-vdW-DF2": {"on_each_member's_sign": {"agree": 7, "disagree": 0}, "on_each_pair's_order": {"agree": 16, "disagree": 2, "too_close_to_tell": 3}, "mean_difference": 0.0814, "mean_absolute_difference_as_percent_of_the_mean_size": 11.6, "mean_absolute_difference_in_changes_between_members_as_percent_of_their_mean_size": 27.2}}}]}